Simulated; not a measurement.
{"formula": "MgO", "space_group": "Fm-3m", "property": "dielectric response", "method": {"name": "r²SCAN perturbation theory, at 0 K", "program": "dft", "known_error": "In our tests against measurements, in r²SCAN, electronic permittivities of main-group and closed-shell compounds were typically 4% too high (65 crystals), and static ones under 20 were 4% off (85, mostly measured at room temperature)."}, "notes": ["The indices and the reflectance, at normal incidence, hold well below the gap and above the vibrations, and the polarisability is by Clausius and Mossotti's relation.", "The listed frequencies are harmonic, at Γ and transverse, with each degenerate set given once. Stability away from Γ wasn't calculated.", "The remaining notes are on the crystal's structure and ground state.", "The gap in r²SCAN is typically 20 to 30% too narrow, by our tests."], "caution": "The crystal's structure or ground state is in some doubt; see the notes after the results.", "values": {"static_permittivity": 9.76, "electronic_permittivity": 3.0, "ionic_permittivity": 6.76, "refractive_index": 1.73, "principal_refractive_indices": [1.731, 1.731, 1.731], "birefringence": 0.0, "reflectance_below_the_gap": 0.072, "electronic_polarisability_Å3_per_formula_unit": 1.77, "static_permittivity_tensor": [[9.76, 0, 0], [0, 9.76, 0], [0, 0, 9.76]], "electronic_permittivity_tensor": [[3.0, 0, 0], [0, 3.0, 0], [0, 0, 3.0]], "born_charges_e": [{"site": "Mg", "mean": 1.98}, {"site": "O", "mean": -1.98}], "infrared_active_frequencies_cm-1": [399], "permittivity_that_each_adds": [6.76], "other_optical_frequencies_cm-1": [], "highest_polar_longitudinal_frequency_cm-1": 719}, "measured": ["The measured highest infrared-active phonon that isn't an LO mode is 396 cm⁻¹, at 295 K, by infrared reflectance, on a single crystal (Sun et al., arXiv:0704.2267, 2007).", "The measured static permittivity is 9.83, at 300 K, by the method of substitution, on a single crystal (Fontanella et al., Journal of Applied Physics, 1974).", "The measured electronic permittivity is 2.95, at 295 K, by infrared reflectance, on a single crystal (Sun et al., arXiv:0704.2267, 2007).", "The measured refractive index is 1.735, for visible light (quoted by Fleischer et al., U.S. Geological Survey Bulletin 1627, 1984).", "A measured frequency includes anharmonicity, which a harmonic one leaves out, and a mode that the measurement doesn't see can lie higher.", "A static permittivity can change greatly with temperature where a phonon is soft.", "An index that is measured with visible or near-infrared light lies above its long-wavelength limit, and the more so the nearer the light is to the gap.", "Measured: electronic permittivity 2.95 (table mostly at 300 K).", "Measured: electronic permittivity 2.964 (cubic).", "Measured: highest zone-centre phonon 396 cm⁻¹ (rocksalt, single crystal, 300 K, infrared spectroscopic ellipsometry).", "Measured: refractive index 1.735 (periclase, at 589 nm).", "Measured: refractive index 1.71 (infrared, 1-5 um).", "Measured: refractive index 1.66 (at 4300 nm, 298 K).", "Measured: static permittivity 9.65 (periclase, at 1 MHz).", "Measured: static permittivity 9.7 (298 K).", "Measured: zone-centre LO phonon 92.2 meV.", "Measured: zone-centre LO phonon 718 cm⁻¹ (NaCl type).", "Measured: zone-centre LO phonon 730 cm⁻¹ (NaCl type, infrared reflectivity oscillator fit)."], "structure": {"cell": {"a": 4.204}, "sites": [["Mg", "4a", 0, 0, 0], ["O", "4b", 0.5, 0.5, 0.5]], "relaxed_in": "r²SCAN", "starting_structure": "a measured one from the Crystallography Open Database"}, "ground_state": {"method": "r²SCAN", "program": "dft", "energy_above_hull_meV_per_atom": 0, "magnetic_order": "none"}, "notes_on_the_results": {"notes": ["The ions' part of the static permittivity comes from the vibration at 399 cm⁻¹, whose kinetic energy is 60% O and 40% Mg.", "The structure's symmetry forbids piezoelectricity.", "The remaining notes are on the crystal's structure and ground state.", "Learned potentials relaxed some other structures of this formula and put them higher, and DFT didn't calculate them, so one may still be lower."]}, "run_times": {"this_property": ["r²SCAN DFPT Γ-point phonons, permittivity and Born charges with their ground state (2 atoms, 8×8×8 k-mesh, 8×8×8 k-mesh for the field's response in a reduced basis): 12 s on 4 vCPUs (Intel Xeon)."]}}